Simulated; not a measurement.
{"formula": "RbLiFe2Cl8", "space_group": "C2/m", "property": "altermagnetism and spin splitting", "method": {"name": "r²SCAN+U+rVV10 (U = 2.5 eV on Fe)", "program": "dft", "known_error": "Its classing of a given order agreed with a second analysis for all 137 antiferromagnets in our tests, so it is as sure as the calculated order and structure."}, "notes": ["These values belong to the calculated collinear order, which may well not be the real one, and another order would have others.", "In the calculated order, spins are opposed in all of the Fe–Fe pairs at 4.66 Å and in none at 5.37 Å. The real crystal's pattern can be another.", "The remaining notes are on the crystal's structure and ground state.", "In our tests on five chlorides and bromides, the gap in r²SCAN with a U was up to 1.5 eV too narrow.", "r²SCAN+U+rVV10 can choose the wrong magnetic order, or give one to a crystal that really has none."], "structure": {"cell": {"a": 10.13, "b": 7.153, "c": 9.167, "beta": 100.13}, "sites": [["Rb", "2a", 0, 0, 0], ["Li", "2c", 0, 0, 0.5], ["Fe", "4i", 0.3985, 0, 0.709], ["Cl", "4i", 0.2467, 0, 0.5063], ["Cl", "4i", 0.3196, 0, 0.9184], ["Cl", "8j", 0.0291, 0.2503, 0.7075]], "relaxed_in": "r²SCAN+U+rVV10 (U = 2.5 eV on Fe)", "starting_structure": "a calculated one from the Alexandria database"}, "values": {"is_altermagnet": false, "largest_spin_moment_within_a_sphere_μB": 3.9}, "ground_state": {"method": "r²SCAN+U+rVV10", "program": "dft", "energy_above_hull_meV_per_atom": 26, "magnetic_order": "antiferromagnetic"}, "notes_on_the_results": {"notes": ["It isn't an altermagnet, since a translation takes one spin's atoms to the other's, which makes the two spins' bands the same at every k-point. None of the orders that were searched is one."]}}